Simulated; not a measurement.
{"formula": "Ni2PtSe6", "space_group": "C2/m", "property": "band gap", "method": {"name": "HSE06, without phonons or spin–orbit coupling, but for the values that name the coupling", "program": "dft", "known_error": "In our tests HSE06 closed several narrow gaps, of up to 0.3 eV, and an optical one of 0.75 eV. A zero can also be false where the real crystal has a lower symmetry."}, "notes": ["The calculation keeps the crystal's symmetry, so it could miss a gap that needs orbitals or charges to order, or atoms to pair."], "structure": {"cell": {"a": 11.901, "b": 3.619, "c": 7.982, "beta": 96.85}, "sites": [["Ni", "4i", 0.3296, 0, 0.6653], ["Pt", "2a", 0, 0, 0], ["Se", "4i", 0.1429, 0, 0.5212], ["Se", "4i", 0.1993, 0, 0.1444], ["Se", "4i", 0.477, 0, 0.2083]], "relaxed_in": "r²SCAN+rVV10", "starting_structure": "a calculated one from the Alexandria database"}, "values": {"band_gap_eV": 0.0, "band_gap_with_spin_orbit_eV": 0.0}, "ground_state": {"method": "r²SCAN+rVV10", "program": "dft", "energy_above_hull_meV_per_atom": 15, "band_gap_eV": 0.0, "band_gap_with_spin_orbit_eV": 0.0, "magnetic_order": "none"}, "notes_on_the_results": {"notes": ["When HSE06 is made self-consistent with spin–orbit coupling, there is still no gap."]}, "run_times": {"this_property": ["HSE06 single point with band energies (9 atoms, 96 k-points, bands at 8 k-points): 39 s on 16 vCPUs (AMD EPYC).", "HSE06 single point (9 atoms, 96 k-points): 27 s on 16 vCPUs (AMD EPYC).", "r²SCAN+SOC single point with band energies (9 atoms, 162 k-points, with a search for the band edges over many further k-points): 20 s on 16 vCPUs (AMD EPYC).", "HSE06+SOC single point with band energies (9 atoms, 96 k-points, bands at 2 k-points): 3.0 min on 32 vCPUs (AMD EPYC).", "r²SCAN single point (9 atoms, 60 k-points): 12 s on 4 vCPUs (AMD EPYC).", "r²SCAN single point (9 atoms, 540 k-points): 13 s on 16 vCPUs (AMD EPYC).", "r²SCAN single point with band energies (9 atoms, 288 k-points, bands at 353 k-points): 13 s on 16 vCPUs (AMD EPYC).", "Together these used 2.1 vCPU-hours."]}}